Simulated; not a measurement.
{"formula": "LuNiH4", "space_group": "Cmcm", "property": "plasma frequency and Fermi velocity", "method": {"name": "r²SCAN", "program": "The DFT code and BoltzTraP2 26.3.1", "known_error": "In our tests on 28 metals, its plasma frequencies missed the measured ones by 13% in the median and were mostly too high, most of all in the magnets Fe and FeSn, at 1.7 and 2.6 times the measured."}, "notes": ["BoltzTraP2 interpolated the bands from 633 irreducible k-points. The sums over the Fermi surface are at 300 K, without spin–orbit coupling. The plasma frequency is Drude's, unscreened. All electrons are taken to have one mean free path λ, which isn't calculated. Correlations that make electrons heavier are left out."], "structure": {"cell": {"a": 3.527, "b": 11.294, "c": 4.615}, "sites": [["Lu", "4c", 0, 0.3658, 0.25], ["Ni", "4c", 0, 0.0961, 0.25], ["H", "4a", 0, 0, 0], ["H", "4c", 0, 0.5855, 0.25], ["H", "8f", 0, 0.1935, 0.506]], "relaxed_in": "r²SCAN", "starting_structure": "a calculated one from the Alexandria database"}, "values": {"plasma_frequency_eV": 4.09, "rms_fermi_velocity_1e5_m_per_s": 6.18, "resistivity_times_mean_free_path_1e-16_ohm_m2": 18.6, "lowest_plasma_frequency_eV": 3.11, "highest_plasma_frequency_eV": 4.92, "resistivity_times_mean_free_path_along_best_axis_1e-16_ohm_m2": 14.0, "resistivity_times_mean_free_path_along_worst_axis_1e-16_ohm_m2": 28.8}, "ground_state": {"method": "r²SCAN", "program": "dft", "energy_above_hull_meV_per_atom": 0, "magnetic_order": "none"}, "notes_on_the_results": {"notes": ["The plasma frequency is 4.92 eV along a, 4.04 along c and 3.11 along b, with a root mean square of 4.09. On their own k-mesh, these sums have 0.13 states per eV and atom at the Fermi level.", "The resistivity times λ is 14.0 × 10⁻¹⁶ Ω m² along a, 18.1 along c and 28.8 along b, with a harmonic mean of 18.6.", "The remaining notes are on the crystal's structure and ground state.", "The crystal's relaxation began in space group P2_1/m with 12 atoms in the primitive cell, and ended within 0.03 Å of the higher symmetry of space group Cmcm."]}, "run_times": {"this_property": ["r²SCAN single point with band energies, 3 runs (12 atoms, 480 k-points): from 6 s (bands at 320 k-points) to 10 s (bands at 633 k-points) on 16 vCPUs, summing to 24 s.", "BoltzTraP2, band interpolation and Boltzmann transport, 2 runs (12 atoms, 3 bands): 6 s (224 irreducible k-points) and 6 s (633 irreducible k-points) on 4 vCPUs (AMD EPYC).", "Together these used 7.2 vCPU-minutes."]}}